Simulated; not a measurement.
{"material": "amorphous SiO₂/largely crystalline HfO₂ with an oxide layer of 75% Cs and 25% Mg", "family": "dipole layers between amorphous silica and largely crystalline hafnia", "design": {"dopant": "Cs", "codopant": "Mg", "share": 25}, "added_cations_1e14_per_cm2": {"Cs": 5.44, "Mg": 1.81}, "method": "Learned potentials made this structure. NEP89 quenched the two films, and PET-MAD relaxed them, and then, with every mass set to 25 u, melted the middle of the stack at 5000 K, held it at 3200 K for 4.5 ps, cooled it to 1400 K in 9 ps and then to 100 K, and relaxed it. r²SCAN at 500 eV (PAW, Γ point, dipole correction) then relaxed it for up to 12 steps, towards 0.12 eV/Å. Atoms tagged 0 stayed where the potentials put them, and those tagged 2 moved as one body. The undoped stacks' and crystalline oxides' values were calculated beforehand in the DFT code, with the same PAW files. A threshold shift is the vacuum step of a blank, which is the same stack with a layer of HfO₂, less this stack's.", "check_against_measurements": "This method missed its check: for six elements, differences between mean shifts were 0.32 V off, where 0.25 was allowed and predicting no change gives 0.44. That supports a large change's direction, and not its size. The other quantities are unchecked. No measured shift was compared for Cs.", "limits": "There is no silicon channel, gate metal or fixed charge, and the layer was put at the interface by hand. The potentials have no explicit long-range electrostatics. PET-MAD's energies favour large dipoles more than r²SCAN's do, so it probably exaggerates differences between layers. The slab's free faces can set its gap. The melt's height is fixed by an assumed volume for each oxide, which the added thickness mostly repeats.", "note": "This is one small glass. Its step scatters from glass to glass by 0.6 to 1.2 V, depending on the layer, so only the mean of many is a prediction. A state's shares are as the DFT code divides it among the atoms, and another division would give other shares.", "zero_of_the_shifts": "The blank only adds HfO₂ to HfO₂, which should shift nothing, yet its vacuum step lies 0.26 ± 0.05 V from that of the stack with no layer, for an unknown cause. So the zero of these shifts is unsure by about that much, and those from the blank were mostly more negative than the measured ones.", "threshold_shift_of_all_cells_V": {"mean": -1.752, "standard_error": 0.116, "cells": 122, "mean_from_the_stack_with_no_layer": -1.481}, "r2SCAN": {"vacuum_step_hafnia_less_silica_eV": 2.602, "slab_gap_eV": 1.299, "highest_filled_state_shares": {"O": 0.95, "Si": 0.0, "Hf": 0.05, "Cs": 0.0, "Mg": 0.0}, "lowest_empty_state_shares": {"O": 0.61, "Si": 0.38, "Hf": 0.0, "Cs": 0.01, "Mg": 0.0}, "threshold_shift_V": -4.393, "largest_force_left_eV_per_angstrom": 0.352, "dopants": {"Cs": {"effective_coordination_number": 4.92, "oxygen_bond_angstrom": 3.005, "share_of_its_oxygens_on_Si": 0.58, "share_of_its_oxygens_on_Hf": 0.5}, "Mg": {"effective_coordination_number": 4.44, "oxygen_bond_angstrom": 2.015, "share_of_its_oxygens_on_Si": 0.43, "share_of_its_oxygens_on_Hf": 0.57}}, "Si_O_Si_bridges": 44, "oxygens_on_one_Si": 7, "O_O_bonds": 0}, "structure_from_the_learned_potentials": {"cell_angstrom": [10.5, 10.5, 30.0], "elements": "O O Si O Si O Si O O O O Si O Si O O Si O O O O O O Si O O O O Si O O O Si Si Si O O Si O O Si O Si O O Si Si O O Si O Si Si O Si Si O O O O O O O O O O O Si O O Si Si Hf O O Hf O Hf Hf O O O O O O Hf O Hf O O O O O Hf Hf O Hf Hf O O Hf Hf O O Hf Hf Hf O O Hf O Hf O O O O O O Hf Hf O O O Hf O Hf O O O O O O O O O O O O Hf O O O Hf Hf O O Cs O Cs Cs Cs O Cs Cs Mg O Mg", "tags": "1110001100010010101011111100111101111010010011000101000010111001101101012222221122122222112122221221112112112121112222121212112111211111211211211111111111111", "positions_angstrom": [[10.24, 2.853, 11.71], [3.09, 5.526, 10.134], [1.67, 6.051, 10.759], [10.055, 2.446, 9.118], [4.059, 4.326, 6.168], [10.076, 6.903, 7.959], [2.662, 7.698, 13.269], [9.203, 0.843, 12.935], [9.13, 8.247, 6.081], [6.52, 6.773, 7.922], [8.006, 0.011, 6.013], [5.763, 7.342, 13.931], [5.602, 4.932, 6.102], [1.937, 6.441, 5.86], [1.293, 7.383, 9.907], [5.473, 0.71, 6.75], [5.932, 5.946, 16.572], [7.048, 4.171, 8.154], [5.237, 7.382, 16.884], [9.766, 10.467, 7.866], [8.865, 0.465, 10.317], [5.799, 8.262, 10.291], [4.475, 1.293, 10.403], [3.038, 1.41, 9.636], [5.176, 3.914, 9.91], [8.48, 4.281, 10.252], [3.003, 5.303, 5.322], [2.064, 6.485, 7.485], [9.084, 10.259, 11.738], [10.49, 2.78, 14.335], [2.701, 3.018, 9.774], [5.95, 5.975, 14.84], [3.913, 1.186, 6.594], [7.08, 8.033, 11.34], [7.062, 3.709, 9.67], [6.181, 8.675, 14.668], [1.892, 6.501, 12.307], [9.46, 9.825, 6.376], [6.728, 7.036, 12.555], [7.665, 1.368, 8.207], [1.809, 9.397, 6.117], [8.02, 7.562, 10.034], [6.841, 5.403, 7.099], [6.835, 9.361, 8.126], [7.815, 9.309, 12.018], [10.013, 3.613, 10.329], [6.793, 7.977, 8.981], [0.389, 10.054, 5.592], [3.007, 0.001, 5.884], [5.266, 2.527, 11.107], [3.948, 2.685, 5.875], [3.594, 4.283, 9.263], [1.074, 7.456, 8.32], [0.328, 6.162, 5.555], [9.141, 1.09, 8.882], [9.542, 6.713, 6.433], [2.508, 9.112, 12.384], [3.537, 4.511, 7.648], [4.985, 2.88, 12.58], [6.842, 2.42, 10.616], [0.536, 4.895, 10.401], [3.166, 1.264, 8.04], [1.465, 8.93, 7.68], [1.333, 0.984, 12.788], [4.263, 7.332, 13.231], [2.218, 7.992, 5.355], [0.032, 9.51, 11.625], [10.469, 1.911, 13.045], [8.254, 5.712, 6.319], [2.019, 0.375, 10.346], [6.946, 0.243, 7.256], [1.497, 10.208, 11.767], [9.79, 8.748, 24.241], [2.786, 2.251, 22.672], [8.035, 4.655, 24.668], [8.039, 0.841, 23.153], [9.784, 2.253, 22.669], [4.537, 0.841, 23.156], [4.524, 4.995, 19.173], [8.054, 1.109, 20.958], [2.787, 7.499, 22.656], [1.038, 9.893, 24.673], [8.047, 8.823, 20.66], [8.041, 9.897, 24.674], [9.788, 4.972, 22.853], [6.289, 8.75, 24.245], [6.287, 10.226, 22.863], [1.04, 6.086, 23.136], [7.47, 5.588, 17.012], [8.085, 3.644, 20.709], [4.535, 9.896, 24.678], [4.464, 10.008, 17.132], [9.793, 7.499, 22.653], [2.789, 3.504, 24.254], [6.288, 3.508, 24.249], [8.036, 2.211, 24.625], [2.804, 2.456, 20.532], [9.786, 3.505, 24.251], [9.79, 10.226, 22.857], [6.355, 3.815, 18.971], [4.562, 10.36, 19.148], [7.999, 5.117, 19.214], [4.54, 2.209, 24.629], [9.844, 6.351, 18.989], [6.245, 7.76, 20.518], [1.038, 0.84, 23.151], [9.747, 2.47, 20.509], [1.064, 6.301, 20.992], [1.038, 7.45, 24.611], [9.766, 7.708, 20.512], [1.038, 4.649, 24.669], [1.018, 5.026, 19.42], [2.668, 3.832, 18.912], [1.034, 1.079, 21.052], [6.288, 4.972, 22.848], [8.041, 7.457, 24.607], [6.283, 2.252, 22.669], [2.79, 4.969, 22.855], [2.79, 7.663, 20.484], [8.039, 6.09, 23.134], [9.882, 1.085, 19.014], [4.54, 4.653, 24.67], [8.087, 6.319, 20.952], [2.788, 8.748, 24.244], [4.446, 8.873, 20.608], [8.073, 10.254, 19.102], [1.034, 2.206, 24.626], [4.52, 3.6, 20.671], [6.271, 9.071, 18.937], [6.264, 1.098, 19.019], [6.29, 7.502, 22.655], [2.754, 6.348, 18.893], [1.012, 3.589, 20.83], [2.72, 1.032, 19.071], [9.917, 9.09, 18.962], [9.85, 3.863, 18.852], [4.542, 7.456, 24.607], [1.066, 8.826, 20.906], [6.319, 2.463, 20.52], [2.788, 10.224, 22.86], [6.226, 6.292, 19.191], [4.526, 1.108, 20.985], [4.539, 6.088, 23.134], [1.035, 10.249, 19.512], [7.898, 10.072, 17.149], [2.178, 7.779, 14.771], [7.131, 2.373, 16.564], [4.825, 4.853, 17.06], [3.266, 4.478, 14.473], [4.34, 0.334, 14.214], [8.264, 4.614, 13.557], [4.431, 6.325, 20.967], [9.754, 7.891, 16.307], [1.05, 2.204, 16.834], [6.229, 9.101, 16.752], [2.562, 8.979, 18.775], [3.494, 8.224, 17.162]]}, "structure_after_r2SCAN": {"cell_angstrom": [10.5, 10.5, 30.0], "elements": "O O Si O Si O Si O O O O Si O Si O O Si O O O O O O Si O O O O Si O O O Si Si Si O O Si O O Si O Si O O Si Si O O Si O Si Si O Si Si O O O O O O O O O O O Si O O Si Si Hf O O Hf O Hf Hf O O O O O O Hf O Hf O O O O O Hf Hf O Hf Hf O O Hf Hf O O Hf Hf Hf O O Hf O Hf O O O O O O Hf Hf O O O Hf O Hf O O O O O O O O O O O O Hf O O O Hf Hf O O Cs O Cs Cs Cs O Cs Cs Mg O Mg", "tags": "1110001100010010101011111100111101111010010011000101000010111001101101012222221122122222112122221221112112112121112222121212112111211111211211211111111111111", "positions_angstrom": [[10.251, 2.839, 11.673], [3.069, 5.513, 10.103], [1.625, 6.009, 10.696], [10.055, 2.446, 9.118], [4.059, 4.326, 6.168], [10.076, 6.903, 7.959], [2.635, 7.55, 13.122], [9.181, 0.8, 12.866], [9.13, 8.247, 6.081], [6.52, 6.773, 7.922], [8.006, 0.011, 6.013], [5.618, 6.952, 13.632], [5.602, 4.932, 6.102], [1.937, 6.441, 5.86], [1.294, 7.383, 9.89], [5.473, 0.71, 6.75], [5.648, 5.382, 16.151], [7.048, 4.171, 8.154], [4.92, 6.818, 16.372], [9.766, 10.467, 7.866], [8.826, 0.403, 10.28], [5.821, 8.261, 10.28], [4.57, 1.243, 10.28], [3.082, 1.38, 9.641], [5.199, 3.916, 9.9], [8.469, 4.294, 10.231], [3.003, 5.303, 5.322], [2.064, 6.485, 7.485], [9.078, 10.186, 11.698], [10.471, 2.722, 14.284], [2.756, 2.987, 9.796], [5.692, 5.518, 14.392], [3.913, 1.186, 6.594], [7.104, 7.925, 11.311], [7.039, 3.726, 9.682], [6.059, 8.285, 14.339], [1.72, 6.425, 12.243], [9.46, 9.825, 6.376], [6.716, 6.748, 12.315], [7.665, 1.368, 8.207], [1.809, 9.397, 6.117], [8.04, 7.54, 9.968], [6.841, 5.403, 7.099], [6.835, 9.361, 8.126], [7.868, 9.169, 12.015], [9.985, 3.61, 10.314], [6.793, 7.977, 8.981], [0.389, 10.054, 5.592], [3.007, 0.001, 5.884], [5.29, 2.459, 11.086], [3.948, 2.685, 5.875], [3.616, 4.268, 9.274], [1.074, 7.456, 8.32], [0.328, 6.162, 5.555], [9.141, 1.09, 8.882], [9.542, 6.713, 6.433], [2.472, 9.024, 12.335], [3.537, 4.511, 7.648], [4.88, 2.781, 12.524], [6.871, 2.433, 10.631], [0.525, 4.864, 10.272], [3.166, 1.264, 8.04], [1.465, 8.93, 7.68], [1.304, 0.929, 12.753], [4.16, 7.079, 12.858], [2.218, 7.992, 5.355], [0.036, 9.476, 11.541], [10.446, 1.87, 12.993], [8.254, 5.712, 6.319], [2.073, 0.346, 10.346], [6.946, 0.243, 7.256], [1.498, 10.158, 11.744], [9.476, 7.988, 23.683], [2.473, 1.491, 22.114], [7.722, 3.895, 24.109], [7.725, 0.081, 22.594], [9.471, 1.493, 22.111], [4.224, 0.081, 22.597], [4.203, 4.267, 18.649], [7.766, 0.37, 20.392], [2.473, 6.738, 22.098], [0.724, 9.133, 24.115], [7.739, 8.068, 20.159], [7.728, 9.137, 24.115], [9.475, 4.211, 22.295], [5.975, 7.99, 23.687], [5.973, 9.465, 22.305], [0.726, 5.326, 22.577], [7.207, 4.985, 16.464], [7.791, 2.908, 20.157], [4.221, 9.136, 24.12], [4.188, 9.46, 16.644], [9.48, 6.739, 22.095], [2.475, 2.744, 23.696], [5.974, 2.747, 23.691], [7.722, 1.451, 24.066], [2.493, 1.72, 20.002], [9.473, 2.745, 23.693], [9.476, 9.465, 22.299], [6.049, 3.111, 18.418], [4.296, 9.673, 18.678], [7.7, 4.389, 18.692], [4.226, 1.449, 24.071], [9.529, 5.614, 18.435], [5.927, 7.012, 19.974], [0.724, 0.08, 22.593], [9.457, 1.728, 19.957], [0.735, 5.552, 20.421], [0.724, 6.69, 24.053], [9.462, 6.945, 19.987], [0.725, 3.889, 24.111], [0.702, 4.265, 18.847], [2.36, 3.037, 18.324], [0.714, 0.351, 20.504], [5.974, 4.212, 22.289], [7.727, 6.696, 24.048], [5.97, 1.492, 22.11], [2.476, 4.209, 22.297], [2.468, 6.9, 19.918], [7.725, 5.33, 22.575], [9.613, 0.351, 18.451], [4.226, 3.893, 24.111], [7.749, 5.575, 20.384], [2.474, 7.987, 23.685], [4.116, 8.122, 20.042], [7.795, 9.527, 18.663], [0.72, 1.446, 24.068], [4.205, 2.865, 20.121], [5.992, 8.377, 18.435], [5.99, 0.399, 18.482], [5.976, 6.742, 22.096], [2.417, 5.544, 18.369], [0.705, 2.857, 20.262], [2.435, 0.253, 18.602], [9.6, 8.347, 18.472], [9.522, 3.111, 18.268], [4.228, 6.696, 24.048], [0.767, 8.075, 20.387], [6.016, 1.755, 19.976], [2.474, 9.464, 22.302], [5.907, 5.598, 18.573], [4.247, 0.382, 20.438], [4.225, 5.328, 22.576], [0.733, 9.483, 19.009], [7.687, 9.398, 16.677], [2.228, 7.588, 14.642], [7.52, 1.695, 16.212], [4.554, 4.247, 16.528], [2.834, 4.176, 14.348], [4.479, 0.214, 14.169], [8.189, 4.44, 13.728], [4.137, 5.578, 20.387], [9.458, 7.278, 15.923], [1.119, 1.157, 16.334], [5.965, 8.522, 16.372], [2.193, 8.212, 18.19], [3.165, 7.753, 16.498]]}, "run_times": ["melt and quench of 2 cells with the learned potential PET-MAD, 64 runs (157 atoms): 2,923 to 5,324 s each on 4 vCPUs (AMD EPYC, Intel Xeon).", "r²SCAN relaxation, 126 runs (157 atoms): 111 to 1,093 s each on 16 vCPUs (AMD EPYC, Intel Xeon).", "HSE06 single point, 4 runs (157 atoms): 379 to 848 s each on 16 vCPUs (AMD EPYC, Intel Xeon)."]}